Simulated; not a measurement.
{"formula": "FeIrAl2", "space_group": "Fm-3m", "property": "Bader charges", "method": {"name": "r²SCAN, with Bader's analysis of the density", "program": "our DFT code", "known_error": "In our tests on over 100 crystals, our DFT code's and VASP's mean charges of an element differed by 0.01 e in the median, and by about 0.3 e at most, in perchlorates, where our DFT code's match a calculation with all the electrons."}, "notes": ["A Bader charge is not an oxidation state: in a salt it's usually smaller, and in an alloy it also counts how the atoms share the space.", "Our own script averages the atoms' charges, and gives any maximum of the density on a bond between two like atoms of a non-metal or metalloid to those atoms.", "Electrons between the atoms, as in an electride, count as an atom's unless the density has a maximum there.", "The values leave out spin–orbit coupling.", "The remaining notes are on the crystal's structure and ground state.", "r²SCAN puts the magnetic metals Cr, Fe and Co too low in energy beside many of their compounds, so one that has been made can seem unstable, most of all where that element is among its competing phases.", "r²SCAN can give a metal moments that are too large, or that the real one lacks, and can choose the wrong order."], "values": {"mean_charges_e": {"Fe": -0.75, "Ir": -3.54, "Al": 2.15}, "mean_basin_volumes_Å3": {"Fe": 14.5, "Ir": 27.1, "Al": 4.6}}, "structure": {"cell": {"a": 5.88}, "sites": [["Fe", "4a", 0, 0, 0], ["Ir", "4b", 0.5, 0.5, 0.5], ["Al", "8c", 0.25, 0.25, 0.25]], "relaxed_in": "r²SCAN", "starting_structure": "a calculated one from the Open Quantum Materials Database"}, "ground_state": {"method": "r²SCAN", "program": "our DFT code", "energy_above_hull_meV_per_atom": 40, "magnetic_order": "antiferromagnetic"}, "run_times": {"this_property": ["Our DFT code, r²SCAN single point with Bader charges (8 atoms, 864 k-points, spin-polarised): 48 s on 4 vCPUs (AMD EPYC)."]}}